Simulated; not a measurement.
{"formula": "Bi3MnO7", "space_group": "Pm", "property": "infrared spectrum", "method": {"name": "r²SCAN+U (U = 1.7 eV on Mn), from the harmonic vibrations at Γ and the Born charges, with those charges from Berry phases, and with the electronic permittivity in HSE06", "program": "dft", "known_error": "In our tests of r²SCAN on 200 measured infrared and Raman lines of 41 crystals, half of the frequencies were within 1.6% and nine in ten within 7%, soft ones worst, but no intensity was compared with a measurement; none of those tests was on a magnet."}, "notes": ["In our tests HSE06's electronic permittivity was 5% below the measured one in MnO, and 7 to 25% below PBEsol+U's in four oxides.", "By symmetry, the optical modes are 36A′ + 27A″, seen in both Raman and infrared spectra.", "Only a few kinds of bond are examined in naming a mode's motion, so it may also stretch others.", "The lines are at their harmonic, transverse frequencies. Stability away from Γ wasn't calculated. Intensities are areas, averaged over directions and for a mole of the formula as it's written. A relative one has the largest as 100. Brackets give the direction of the field that is absorbed. Only the main shares of the kinetic energy are given.", "r²SCAN can greatly overstate the polar distortion of a salt of Pb or Bi, and the frequencies and the static permittivity may then be well off.", "The values leave out spin–orbit coupling.", "The remaining notes are on the crystal's structure and ground state.", "In our tests on oxides, the gap in r²SCAN with a U missed measured ones by 0.5 eV on average, and was about as often too wide as too narrow.", "r²SCAN+U can choose the wrong magnetic order, or give one to a crystal that really has none."], "caution": "The crystal's structure or ground state is in some doubt; see the notes after the results.", "structure": {"cell": {"a": 6.487, "b": 7.452, "c": 6.576, "beta": 106.5}, "sites": [["Bi", "1a", 0, 0, 0], ["Bi", "1a", 0.4125, 0, 0.5178], ["Bi", "1b", 0.4147, 0.5, 0.5872], ["Bi", "1b", 0.923, 0.5, 0.014], ["Bi", "2c", 0.8635, 0.2435, 0.4503], ["Mn", "2c", 0.4406, 0.2568, 0.0296], ["O", "1a", 0.0234, 0, 0.3417], ["O", "1a", 0.3844, 0, 0.0758], ["O", "1a", 0.768, 0, 0.6178], ["O", "1b", 0.0367, 0.5, 0.3376], ["O", "1b", 0.4772, 0.5, 0.9599], ["O", "1b", 0.7731, 0.5, 0.694], ["O", "2c", 0.1381, 0.2891, 0.9887], ["O", "2c", 0.3916, 0.2173, 0.7351], ["O", "2c", 0.5145, 0.2882, 0.3333], ["O", "2c", 0.7539, 0.2448, 0.0814]], "relaxed_in": "r²SCAN+U (U = 1.7 eV on Mn)", "starting_structure": "a calculated one from the Alexandria database"}, "values": {"infrared_active_lines": 63, "strongest_line_cm-1": 345, "its_intensity_km_per_mol": 1357, "total_intensity_km_per_mol": 13108, "highest_polar_longitudinal_frequency_cm-1": 671, "lines": [{"frequency_cm-1": 54, "symmetry": "A′ (⊥ b)", "relative_intensity": 0, "raman_active": true, "kinetic_energy": "Bi 96%"}, {"frequency_cm-1": 61, "symmetry": "A″ (∥ b)", "relative_intensity": 0, "raman_active": true, "kinetic_energy": "Bi 98%"}, {"frequency_cm-1": 71, "symmetry": "A″ (∥ b)", "relative_intensity": 0, "raman_active": true, "kinetic_energy": "Bi 90%"}, {"frequency_cm-1": 71, "symmetry": "A′ (⊥ b)", "relative_intensity": 2, "raman_active": true, "kinetic_energy": "Bi 93%"}, {"frequency_cm-1": 78, "symmetry": "A″ (∥ b)", "relative_intensity": 0, "raman_active": true, "kinetic_energy": "Bi 91%"}, {"frequency_cm-1": 80, "symmetry": "A′ (⊥ b)", "relative_intensity": 0, "raman_active": true, "kinetic_energy": "Bi 89%"}, {"frequency_cm-1": 86, "symmetry": "A″ (∥ b)", "relative_intensity": 0, "raman_active": true, "kinetic_energy": "Bi 93%"}, {"frequency_cm-1": 89, "symmetry": "A′ (⊥ b)", "relative_intensity": 0, "raman_active": true, "kinetic_energy": "Bi 97%"}, {"frequency_cm-1": 91, "symmetry": "A′ (⊥ b)", "relative_intensity": 0, "raman_active": true, "kinetic_energy": "Bi 91%"}, {"frequency_cm-1": 117, "symmetry": "A′ (⊥ b)", "relative_intensity": 5, "raman_active": true, "kinetic_energy": "Bi 69%, O 21%"}, {"frequency_cm-1": 117, "symmetry": "A″ (∥ b)", "relative_intensity": 32, "raman_active": true, "kinetic_energy": "Bi 42%, O 31%, Mn 27%"}, {"frequency_cm-1": 119, "symmetry": "A′ (⊥ b)", "relative_intensity": 5, "raman_active": true, "kinetic_energy": "Bi 62%, O 32%"}, {"frequency_cm-1": 123, "symmetry": "A″ (∥ b)", "relative_intensity": 0, "raman_active": true, "kinetic_energy": "O 58%, Bi 40%"}, {"frequency_cm-1": 139, "symmetry": "A′ (⊥ b)", "relative_intensity": 1, "raman_active": true, "kinetic_energy": "O 52%, Bi 46%"}, {"frequency_cm-1": 144, "symmetry": "A′ (⊥ b)", "relative_intensity": 2, "raman_active": true, "kinetic_energy": "Bi 67%, O 28%"}, {"frequency_cm-1": 144, "symmetry": "A″ (∥ b)", "relative_intensity": 8, "raman_active": true, "kinetic_energy": "Bi 54%, O 33%"}, {"frequency_cm-1": 151, "symmetry": "A′ (⊥ b)", "relative_intensity": 6, "raman_active": true, "kinetic_energy": "Bi 59%, O 40%"}, {"frequency_cm-1": 153, "symmetry": "A″ (∥ b)", "relative_intensity": 0, "raman_active": true, "kinetic_energy": "Bi 58%, O 30%"}, {"frequency_cm-1": 170, "symmetry": "A′ (⊥ b)", "relative_intensity": 14, "raman_active": true, "kinetic_energy": "Bi 49%, O 43%"}, {"frequency_cm-1": 188, "symmetry": "A′ (⊥ b)", "relative_intensity": 39, "raman_active": true, "kinetic_energy": "O 47%, Bi 43%"}, {"frequency_cm-1": 194, "symmetry": "A″ (∥ b)", "relative_intensity": 38, "raman_active": true, "kinetic_energy": "O 81%, Bi 16%"}, {"frequency_cm-1": 203, "symmetry": "A″ (∥ b)", "relative_intensity": 0, "raman_active": true, "kinetic_energy": "O 77%, Mn 16%"}, {"frequency_cm-1": 206, "symmetry": "A′ (⊥ b)", "relative_intensity": 3, "raman_active": true, "kinetic_energy": "O 81%"}, {"frequency_cm-1": 223, "symmetry": "A″ (∥ b)", "relative_intensity": 6, "raman_active": true, "kinetic_energy": "O 66%, Mn 23%"}, {"frequency_cm-1": 232, "symmetry": "A′ (⊥ b)", "relative_intensity": 27, "raman_active": true, "kinetic_energy": "O 92%"}, {"frequency_cm-1": 235, "symmetry": "A″ (∥ b)", "relative_intensity": 10, "raman_active": true, "kinetic_energy": "O 73%, Mn 18%"}, {"frequency_cm-1": 236, "symmetry": "A′ (⊥ b)", "relative_intensity": 52, "raman_active": true, "kinetic_energy": "O 85%"}, {"frequency_cm-1": 244, "symmetry": "A′ (⊥ b)", "relative_intensity": 31, "raman_active": true, "kinetic_energy": "O 86%"}, {"frequency_cm-1": 251, "symmetry": "A″ (∥ b)", "relative_intensity": 33, "raman_active": true, "kinetic_energy": "O 84%, Mn 16%"}, {"frequency_cm-1": 260, "symmetry": "A′ (⊥ b)", "relative_intensity": 26, "raman_active": true, "kinetic_energy": "O 93%"}, {"frequency_cm-1": 295, "symmetry": "A′ (⊥ b)", "relative_intensity": 10, "raman_active": true, "kinetic_energy": "O 62%, Mn 34%"}, {"frequency_cm-1": 307, "symmetry": "A″ (∥ b)", "relative_intensity": 4, "raman_active": true, "kinetic_energy": "O 93%"}, {"frequency_cm-1": 315, "symmetry": "A′ (⊥ b)", "relative_intensity": 16, "raman_active": true, "kinetic_energy": "O 84%"}, {"frequency_cm-1": 328, "symmetry": "A″ (∥ b)", "relative_intensity": 39, "raman_active": true, "kinetic_energy": "O 79%, Mn 20%"}, {"frequency_cm-1": 337, "symmetry": "A′ (⊥ b)", "relative_intensity": 20, "raman_active": true, "kinetic_energy": "O 92%"}, {"frequency_cm-1": 343, "symmetry": "A″ (∥ b)", "relative_intensity": 19, "raman_active": true, "kinetic_energy": "O 76%, Mn 21%"}, {"frequency_cm-1": 345, "symmetry": "A″ (∥ b)", "relative_intensity": 100, "raman_active": true, "kinetic_energy": "O 59%, Mn 40%"}, {"frequency_cm-1": 349, "symmetry": "A′ (⊥ b)", "relative_intensity": 7, "raman_active": true, "kinetic_energy": "O 83%"}, {"frequency_cm-1": 357, "symmetry": "A′ (⊥ b)", "relative_intensity": 17, "raman_active": true, "kinetic_energy": "O 90%"}, {"frequency_cm-1": 377, "symmetry": "A″ (∥ b)", "relative_intensity": 1, "raman_active": true, "kinetic_energy": "O 87%"}, {"frequency_cm-1": 381, "symmetry": "A′ (⊥ b)", "relative_intensity": 44, "raman_active": true, "kinetic_energy": "Mn 53%, O 44%"}, {"frequency_cm-1": 386, "symmetry": "A′ (⊥ b)", "relative_intensity": 59, "raman_active": true, "kinetic_energy": "O 72%, Mn 26%", "motion": "stretches Mn–O"}, {"frequency_cm-1": 388, "symmetry": "A″ (∥ b)", "relative_intensity": 0, "raman_active": true, "kinetic_energy": "O 95%"}, {"frequency_cm-1": 396, "symmetry": "A″ (∥ b)", "relative_intensity": 3, "raman_active": true, "kinetic_energy": "O 86%"}, {"frequency_cm-1": 404, "symmetry": "A′ (⊥ b)", "relative_intensity": 5, "raman_active": true, "kinetic_energy": "O 98%"}, {"frequency_cm-1": 419, "symmetry": "A′ (⊥ b)", "relative_intensity": 11, "raman_active": true, "kinetic_energy": "O 97%"}, {"frequency_cm-1": 421, "symmetry": "A″ (∥ b)", "relative_intensity": 9, "raman_active": true, "kinetic_energy": "O 75%, Mn 24%", "motion": "stretches Mn–O"}, {"frequency_cm-1": 428, "symmetry": "A′ (⊥ b)", "relative_intensity": 60, "raman_active": true, "kinetic_energy": "O 75%, Mn 25%"}, {"frequency_cm-1": 441, "symmetry": "A′ (⊥ b)", "relative_intensity": 50, "raman_active": true, "kinetic_energy": "O 91%"}, {"frequency_cm-1": 459, "symmetry": "A′ (⊥ b)", "relative_intensity": 36, "raman_active": true, "kinetic_energy": "O 95%"}, {"frequency_cm-1": 462, "symmetry": "A′ (⊥ b)", "relative_intensity": 3, "raman_active": true, "kinetic_energy": "O 90%"}, {"frequency_cm-1": 465, "symmetry": "A″ (∥ b)", "relative_intensity": 0, "raman_active": true, "kinetic_energy": "O 94%", "motion": "stretches Mn–O"}, {"frequency_cm-1": 471, "symmetry": "A″ (∥ b)", "relative_intensity": 0, "raman_active": true, "kinetic_energy": "O 97%", "motion": "stretches Mn–O"}, {"frequency_cm-1": 481, "symmetry": "A″ (∥ b)", "relative_intensity": 2, "raman_active": true, "kinetic_energy": "O 94%"}, {"frequency_cm-1": 502, "symmetry": "A′ (⊥ b)", "relative_intensity": 2, "raman_active": true, "kinetic_energy": "O 95%"}, {"frequency_cm-1": 513, "symmetry": "A′ (⊥ b)", "relative_intensity": 10, "raman_active": true, "kinetic_energy": "O 92%"}, {"frequency_cm-1": 520, "symmetry": "A″ (∥ b)", "relative_intensity": 25, "raman_active": true, "kinetic_energy": "O 94%", "motion": "stretches Mn–O"}, {"frequency_cm-1": 529, "symmetry": "A′ (⊥ b)", "relative_intensity": 32, "raman_active": true, "kinetic_energy": "O 92%"}, {"frequency_cm-1": 558, "symmetry": "A′ (⊥ b)", "relative_intensity": 16, "raman_active": true, "kinetic_energy": "O 95%"}, {"frequency_cm-1": 559, "symmetry": "A″ (∥ b)", "relative_intensity": 0, "raman_active": true, "kinetic_energy": "O 99%", "motion": "stretches Mn–O"}, {"frequency_cm-1": 571, "symmetry": "A′ (⊥ b)", "relative_intensity": 8, "raman_active": true, "kinetic_energy": "O 98%"}, {"frequency_cm-1": 611, "symmetry": "A′ (⊥ b)", "relative_intensity": 8, "raman_active": true, "kinetic_energy": "O 99%", "motion": "stretches Mn–O"}, {"frequency_cm-1": 666, "symmetry": "A″ (∥ b)", "relative_intensity": 4, "raman_active": true, "kinetic_energy": "O 99%", "motion": "stretches Mn–O"}]}, "ground_state": {"method": "r²SCAN+U", "program": "dft", "energy_above_hull_meV_per_atom": 54, "magnetic_order": "antiferromagnetic"}, "notes_on_the_results": {"notes": ["The Born charges, as means over directions and each element's atoms, are 4.71 for Bi, 4.89 for Mn and −2.72 for O. A line's dipole needn't follow from the mean Born charges, since their principal values run from 3.21 to 5.69 for Bi, from 3.37 to 5.82 for Mn and from −4.87 to −1.00 for O.", "The remaining notes are on the crystal's structure and ground state.", "The crystal's relaxation began in space group C222_1 with 22 atoms in the primitive cell, and didn't keep that symmetry.", "Against the structure on which the magnetic orders were first compared, the lowest one's relaxation strains the crystal by up to 1.9% and shifts atoms by up to 0.87 Å.", "The ground state's band edges weren't searched for again with spin–orbit coupling, so its gap with that may be too wide."]}, "run_times": {"this_property": ["r²SCAN+U finite-difference Γ-point phonons with their ground state (44 atoms, 75 k-points, spin-polarised): 3.2 h on 16 vCPUs (AMD EPYC).", "r²SCAN+U single point with Berry-phase polarisation, 77 runs (44 atoms, 96 k-points, spin-polarised): 98 s to 4.4 min each on 16 vCPUs (AMD EPYC), summing to 3.5 h.", "HSE06 single point (44 atoms, 16 k-points, spin-polarised): 3.8 min on 16 vCPUs (AMD EPYC).", "HSE06 DFPT permittivity and Born charges with their ground state (44 atoms, 16 k-points, further k-points of its own for the field's response, spin-polarised): 48 min on 32 vCPUs (AMD EPYC).", "Together these used 134 vCPU-hours."]}}